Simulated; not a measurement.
{"formula": "SnS2", "space_group": "P-3m1", "property": "lattice thermal conductivity", "of": {"temperature_K": 600}, "method": {"name": "the phonons' Boltzmann equation with three-phonon, four-phonon and isotope scattering, and wave-like tunnelling between branches, on forces from r²SCAN+rVV10", "program": "The DFT code, phono3py 4.13 and FourPhonon 1.3, with our own scripts for the force constants", "known_error": "In our test of r²SCAN+rVV10 near 300 K on 14 crystals of layers or chains, and none of molecules, it was typically a factor of 1.4 from the measured value, and mostly too high."}, "notes": ["The conductivity is a mean over directions, for the perfect lattice as it is at 0 K, whether or not that survives to this temperature.", "The force constants were fitted to the forces in 96 randomly displaced supercells, with Born charges found by perturbation theory with r²SCAN.", "Across weak bonds the value is the least sure: in three layered crystals, other random supercells moved it by 11 to 24%, and the ratio of the best direction to the worst by up to 37%.", "The strongest bonds set the cubic forces' share, which says little of a loosely held atom.", "The carriers' medians are weighted by the heat that each mode carries, and that of the free path needn't be the product of the other two. These medians follow whichever modes still carry the heat, so more scattering can raise them.", "The carriers' speed along a direction is only its part that way, and the figures that name no direction are of the mean.", "Branches are counted from the lowest at each wavevector.", "The phonons' mesh has 5,733 wavevectors, and a listed mode's share of the heat is that of all its equivalent wavevectors together. The modes nearest Γ also stand for the longer waves that the mesh misses, so their shares, and those of the lowest frequencies, depend on the mesh.", "Tunnelling between branches is in the conductivity, and is left out of the shares of the heat and of the medians. Tunnelling isn't calculated again for any figure in grains, with one isotope or without four-phonon scattering.", "The grains' walls are taken to scatter every phonon.", "Wavevectors q are in the reciprocal axes of the conventional cell.", "The values leave out spin–orbit coupling.", "The remaining notes are on the crystal's structure and ground state.", "The gap in r²SCAN+rVV10 is typically 20 to 30% too narrow, by our tests."], "caution": "Some of these results are doubtful; see the notes after them.", "structure": {"cell": {"a": 3.661, "c": 5.965}, "sites": [["Sn", "1a", 0, 0, 0], ["S", "2d", "1/3", "2/3", 0.2455]], "relaxed_in": "r²SCAN+rVV10", "starting_structure": "a measured one from the Crystallography Open Database"}, "values": {"conductivity_W_per_m_K": 5.4, "conductivity_by_axis_W_per_m_K": {"a": 7.6, "b": 7.6, "c": 1.1}, "isotopically_pure_conductivity_W_per_m_K": 5.5, "conductivity_in_100_nm_grains_W_per_m_K": 3.8, "lattice_thermal_diffusivity_mm2_per_s": 3.1, "isochoric_heat_capacity_MJ_per_m3_K": 1.75, "heat_carriers": {"median_free_path_nm": 29, "median_speed_km_per_s": 3.1, "median_lifetime_ps": 7.9, "percent_of_heat_capacity_that_carries_half_the_heat": 1.8}, "heat_carriers_along_the_best_direction": {"median_speed_km_per_s": 2.8, "median_lifetime_ps": 7.1, "percent_of_heat_capacity_that_carries_half_the_heat": 1.2}, "heat_carriers_along_the_worst_direction": {"median_speed_km_per_s": 1.5, "median_lifetime_ps": 37, "percent_of_heat_capacity_that_carries_half_the_heat": 0.12}, "frequency_below_which_heat_is_carried_cm-1": {"50%": 56, "90%": 139}, "percent_of_heat_by_frequency_cm-1": {"0 to 25": 11, "25 to 50": 33, "50 to 75": 22, "75 to 100": 11, "100 to 125": 11, "125 to 150": 5, "150 to 175": 2, "175 to 200": 0, "200 to 225": 2, "over 225": 4}, "percent_of_heat_by_branch": {"1": 15, "2": 28, "3": 50, "4": 2, "5": 1, "6": 1, "7 to 9": 2}, "modes_that_carry_the_most_heat": [{"branch": 3, "at": "q = (1/21, 0, 1/13)", "equivalent_wavevectors": 6, "frequency_cm-1": 28, "speed_km_per_s": 5.3, "lifetime_ps": 67, "percent_of_heat": 3.7}, {"branch": 3, "at": "q = (1/21, 0, 0)", "equivalent_wavevectors": 6, "frequency_cm-1": 28, "speed_km_per_s": 5.5, "lifetime_ps": 52, "percent_of_heat": 3.7}, {"branch": 3, "at": "q = (0, 1/21, 1/13)", "equivalent_wavevectors": 6, "frequency_cm-1": 29, "speed_km_per_s": 5.3, "lifetime_ps": 35, "percent_of_heat": 2.0}, {"branch": 3, "at": "q = (1/21, 0, 2/13)", "equivalent_wavevectors": 6, "frequency_cm-1": 31, "speed_km_per_s": 4.6, "lifetime_ps": 51, "percent_of_heat": 1.7}, {"branch": 2, "at": "q = (1/21, 0, 0)", "equivalent_wavevectors": 6, "frequency_cm-1": 17, "speed_km_per_s": 3.3, "lifetime_ps": 61, "percent_of_heat": 1.6}, {"branch": 3, "at": "q = (1/21, 1/21, 1/13)", "equivalent_wavevectors": 12, "frequency_cm-1": 48, "speed_km_per_s": 5.2, "lifetime_ps": 18, "percent_of_heat": 1.6}, {"branch": 2, "at": "q = (0, 1/21, 1/13)", "equivalent_wavevectors": 6, "frequency_cm-1": 18, "speed_km_per_s": 3.1, "lifetime_ps": 70, "percent_of_heat": 1.4}, {"branch": 3, "at": "q = (0, 0, 1/13)", "equivalent_wavevectors": 2, "frequency_cm-1": 11, "speed_km_per_s": 2.5, "lifetime_ps": 280, "percent_of_heat": 1.3}], "heat_capacity_weighted_anharmonic_linewidth_percent_of_frequency": 4.1, "cubic_forces_at_classical_thermal_displacements_percent_of_harmonic": 22, "four_phonon_percent_of_heat_carrying_phonons_scattering": 8, "tunnelling_percent_of_conductivity": 2}, "ground_state": {"method": "r²SCAN+rVV10", "program": "dft", "energy_above_hull_meV_per_atom": 0, "magnetic_order": "none"}, "notes_on_the_results": {"notes": ["The conductivity would be 9% higher without four-phonon scattering, and 8% lower in the relaxation-time approximation.", "Our own correction for the longest sound waves, which phono3py's mesh samples poorly, gives 7% of the conductivity.", "At 600 K its phonons are strongly damped. Heat then also shifts their frequencies, which is left out, and can change the value by a third or more.", "A separate calculation of its harmonic spectrum, by frozen waves, found no imaginary mode at its own wavevectors."]}, "run_times": {"this_property": ["Drawing of randomly displaced supercells: 1 s on 4 vCPUs (AMD EPYC).", "r²SCAN+rVV10 single point, 46 runs: from 5 s (24 atoms, 15 k-points) to 15 s (30 atoms, 3×3×3 k-mesh) on 16 vCPUs (AMD EPYC), summing to 6.4 min.", "r²SCAN+rVV10 single point, 54 runs: from 10 s (18 atoms, 15 k-points) to 20 s (24 atoms, 12 k-points) on 4 vCPUs (AMD EPYC), summing to 13 min.", "r²SCAN DFPT permittivity and Born charges with their ground state (3 atoms, 243 k-points, 243-point k-mesh for the density and further k-points of its own for the field's response): 18 s on 4 vCPUs (AMD EPYC).", "phono3py and FourPhonon, phonon Boltzmann transport with three-phonon scattering and randomly sampled four-phonon processes, after a fit of force constants to given forces (3 atoms, 5,733 three-phonon q-points): 6.0 min on 16 vCPUs (AMD EPYC).", "Together these used 4.2 vCPU-hours."]}}